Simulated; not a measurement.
{"formula": "Ac2FeNpO8", "space_group": "P-1", "property": "refractive index and optical absorption", "method": {"name": "r²SCAN+U by independent particles, moved to HSE06's gap, without excitons, local fields, phonons or spin–orbit coupling", "program": "dft", "known_error": "We have no test on magnets, and in our tests on 54 other crystals with direct gaps over 1.2 eV, it missed the refractive index measured below the gap by 3% on average."}, "notes": ["Spin–orbit coupling, which is left out, narrows the band gap by an estimated 0.11 eV, and may move the onsets by as much.", "The onsets share the error of HSE06's gap. In our tests on 44 magnetic insulators of 3d metals, HSE06 missed the measured gap, mostly an edge of absorption, by 0.7 eV on average, and was usually too wide.", "Coordinates of k are in the reciprocal axes of the conventional cell.", "The remaining notes are on the crystal's structure and ground state.", "In our tests on oxides, the gap in r²SCAN with a U missed measured ones by 0.5 eV on average, and was about as often too wide as too narrow.", "With spin–orbit coupling a gap in r²SCAN+U is usually too narrow, so it needn't be nearer the real one than the gap without.", "r²SCAN+U can choose the wrong magnetic order, or give one to a crystal that really has none."], "caution": "Some of these results are doubtful; see the notes after them.", "values": {"refractive_index_at_long_wavelengths": 2.21, "electronic_permittivity": 4.88, "refractive_index_at_589_nm": 2.35, "refractive_index_at_589_nm_by_polarisation": {"at 37° from a": 2.17, "at 42° from c": 2.42, "at 52° from c": 2.44}, "birefringence_at_long_wavelengths": 0.251, "birefringence_at_589_nm": 0.271, "abbe_number": null, "onset_of_direct_absorption_at_1_per_μm_eV": 2.32, "onset_above_band_gap_eV": 0.08, "onset_of_direct_absorption_at_10_per_μm_eV": 3.42, "direct_absorption_at_589_nm_per_μm": 0, "efficiency_of_an_ideal_solar_cell_0.5_μm_thick_by_direct_absorption_percent": 13.6}, "structure": {"cell": {"a": 4.51, "b": 5.42, "c": 7.759, "alpha": 77.99, "beta": 83.21, "gamma": 80.27}, "sites": [["Fe", "1a", 0, 0, 0], ["Ac", "2i", 0.4428, 0.4256, 0.7719], ["Np", "1b", 0, 0, 0.5], ["O", "2i", 0.0118, 0.1533, 0.7563], ["O", "2i", 0.1049, 0.2878, 0.3366], ["O", "2i", 0.3029, 0.7482, 0.9581], ["O", "2i", 0.3948, 0.7871, 0.4928]], "relaxed_in": "r²SCAN+U (U = 2.5 eV on Fe)", "starting_structure": "a calculated one from the Alexandria database"}, "ground_state": {"method": "r²SCAN+U", "program": "dft", "energy_above_hull_meV_per_atom": 112, "magnetic_order": "ferromagnetic", "kind_of_order_is_decided_in_this_method": false}, "notes_on_the_results": {"notes": ["Every transition is moved up by 1.27 eV, which makes the least direct gap 2.29 eV, as in HSE06. The band gap in HSE06 is 2.24 eV, and without a phonon or the flip of a spin nothing is absorbed between the two.", "The transition across r²SCAN+U's least direct gap, at a point near k = (0.47, −0.19, 0.33), is forbidden or nearly so: its Kane energy 2|p|²/m is under 0.01 eV. No transition at that point up to 3.0 eV higher has a mean Kane energy of 1 eV.", "Some polarisation reaches 1 per μm at 2.30 eV, and at 2.87 eV all of them do, a spread of 0.57 eV. The first polarisation lies at 18° from c and the last at 30° from b, 77° apart. In between, the strongest absorption falls back to 1.6 per μm, at 2.48 eV.", "Up to 9 eV, the mean ε₂, smoothed by 0.1 eV, has peaks of 3.2 at 4.6 eV, 3.1 at 5.6 eV, 3.5 at 6.5 eV and 4.1 at 7.9 eV.", "The mean index rises by 0.1329 from 656 to 486 nm, for an Abbe number of 10.1, which doesn't count, since the crystal absorbs at or near those wavelengths.", "Sunlight (AM1.5G) offers 9.9 mA/cm² above the band gap of 2.24 eV, of which a film 500 nm thick on a mirror, with no reflection at its front, absorbs 7.6. With only the radiative loss of a perfect absorber with that gap, a film's efficiency would be 13.6%. That is as uncertain as the absorption near the edge.", "The shift exceeds the gap that it corrects, so the strength of the absorption near the edge is uncertain. Where that absorption is strong, the index is uncertain too, even at long wavelengths. In a magnet one shift for all transitions is crude, and those within an ion's own shell, which colour many such crystals, are missing. If p, d or f levels of Np form a band edge, spin–orbit coupling mixes them, which can brighten a weak or forbidden transition, though not one that parity forbids, and can shrink the spread between polarisations. r²SCAN+U misplaces the f levels of Np, so the transitions from or to them are unreliable.", "The remaining notes are on the crystal's structure and ground state.", "The magnetic order is undecided, since the lowest states are too close to rank with confidence."]}, "run_times": {"this_property": ["HSE06 single point with band energies (12 atoms, 60 k-points, bands at 12 k-points, spin-polarised): 12 min on 32 vCPUs (Intel Xeon).", "r²SCAN+U single point with independent-particle optics, 2 runs (12 atoms, 240 k-points, spin-polarised): 47 s (1 k-point for the optics, 58 empty bands) and 25 min (80 empty bands, k·p interpolation between the k-points) on 16 vCPUs.", "Together these used 13 vCPU-hours."]}}